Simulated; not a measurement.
{"formula": "Cs2SnGe3O9", "space_group": "P6_3/m", "property": "elastic stiffness", "method": {"name": "r²SCAN, from the stresses under strains of about 1% with the atoms relaxed, at 0 K", "program": "dft", "known_error": "In our tests of r²SCAN on semiconductors and insulators without moments, the bulk modulus was typically 6% from the measured one (167 crystals), and the shear modulus 4%, mostly too high (57)."}, "notes": ["The constants are the independent ones, in Voigt's notation, with x along a and y in the plane of a and b.", "The first three moduli are a polycrystal's, as Hill's means of Reuss's and Voigt's bounds, and they give the sound speeds and the Debye temperature. The hydrostatic bulk modulus is a single crystal's, in the limit of zero pressure. The minimum conductivity is Cahill's estimate of what vibrations alone would carry in the same solid fully disordered, at high temperature, and isn't the crystal's.", "An elastically stable crystal can still have unstable vibrations.", "The values leave out spin–orbit coupling.", "The remaining notes are on the crystal's structure and ground state.", "The gap in r²SCAN is typically 20 to 30% too narrow, by our tests."], "values": {"bulk_modulus_GPa": 73.1, "shear_modulus_GPa": 40.5, "young_modulus_GPa": 103, "poisson_ratio": 0.27, "elastically_stable": true, "elastic_constants_GPa": {"C11": 121, "C12": 34.4, "C13": 50.3, "C33": 154, "C44": 36.5}, "density_g_per_cm3": 5.09, "hydrostatic_bulk_modulus_GPa": 72.1, "bulk_modulus_bounds_GPa": [72.1, 74.1], "shear_modulus_bounds_GPa": [40.2, 40.7], "universal_anisotropy_index": 0.09, "bulk_over_shear_modulus": 1.8, "young_moduli_along_x_y_z_GPa": [102, 102, 122], "linear_compressibilities_along_x_y_z_per_TPa": [5.48, 5.48, 2.91], "longitudinal_sound_speed_km_per_s": 5.0, "transverse_sound_speed_km_per_s": 2.82, "mean_sound_speed_km_per_s": 3.14, "debye_temperature_K": 369, "minimum_lattice_thermal_conductivity_W_per_m_K": 0.92}, "structure": {"cell": {"a": 7.316, "c": 10.511}, "sites": [["Cs", "4f", "1/3", "2/3", 0.0592], ["Sn", "2b", 0, 0, 0], ["Ge", "6h", 0.3742, 0.2336, 0.25], ["O", "6h", 0.4951, 0.076, 0.25], ["O", "12i", 0.031, 0.2466, 0.6088]], "relaxed_in": "r²SCAN", "starting_structure": "a measured one from the Crystallography Open Database"}, "ground_state": {"method": "r²SCAN", "program": "dft", "energy_above_hull_meV_per_atom": 0, "magnetic_order": "none"}, "run_times": {"this_property": ["r²SCAN relaxation in a fixed cell for the elastic constants, 5 runs (30 atoms, 48 k-points): from 11 s (2 steps) to 45 s (5 steps) on 16 vCPUs (AMD EPYC), summing to 2.0 min."]}}